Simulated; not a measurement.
{"formula": "GaAlP2", "space_group": "I-42d", "property": "dielectric response", "method": {"name": "r²SCAN perturbation theory, at 0 K", "program": "dft", "known_error": "In our tests against measurements, in r²SCAN, electronic permittivities of main-group and closed-shell compounds were typically 4% too high (65 crystals), and static ones under 20 were 4% off (85, mostly measured at room temperature)."}, "notes": ["The indices and the reflectance, at normal incidence, hold well below the gap and above the vibrations, and the polarisability is by Clausius and Mossotti's relation.", "Tensors have x along a and y in the plane of a and b, and a Born tensor is that of the atom at its site's listed position, with a row for each direction of the field.", "The listed frequencies are harmonic, at Γ and transverse, with each degenerate set given once. Stability away from Γ wasn't calculated.", "The static permittivity is for a cell that keeps its shape, so it leaves out any part from a piezoelectric strain.", "The remaining notes are on the crystal's structure and ground state.", "The gap in r²SCAN is typically 20 to 30% too narrow, by our tests."], "caution": "Some of these results are doubtful; see the notes after them.", "values": {"static_permittivity": 10.4, "electronic_permittivity": 8.29, "ionic_permittivity": 2.13, "refractive_index": 2.88, "principal_refractive_indices": [2.879, 2.879, 2.879], "birefringence": 0.0, "reflectance_below_the_gap": 0.235, "electronic_polarisability_Å3_per_formula_unit": 13.8, "static_permittivity_tensor": [[10.4, 0, 0], [0, 10.4, 0], [0, 0, 10.4]], "electronic_permittivity_tensor": [[8.29, 0, 0], [0, 8.29, 0], [0, 0, 8.29]], "born_charges_e": [{"site": "Ga", "mean": 2.21, "tensor": [[2.19, -0.12, 0], [0.12, 2.19, 0], [0, 0, 2.25]]}, {"site": "Al", "mean": 2.2, "tensor": [[2.23, 0.14, 0], [-0.14, 2.23, 0], [0, 0, 2.14]]}, {"site": "P", "mean": -2.21, "tensor": [[-2.22, 0, 0], [0, -2.2, 0.04], [0, 0.1, -2.2]]}], "infrared_active_frequencies_cm-1": [121, 156, 185, 274, 352, 369, 408, 434, 445], "permittivity_that_each_adds": [0.0, 0.04, 0.04, 0.11, 0.24, 0.34, 0.22, 0.82, 0.32], "other_optical_frequencies_cm-1": [146, 323, 328, 329, 365, 435], "highest_polar_longitudinal_frequency_cm-1": 476}, "structure": {"cell": {"a": 5.465, "c": 10.935}, "sites": [["Ga", "4a", 0, 0, 0], ["Al", "4b", 0, 0, 0.5], ["P", "8d", 0.2496, 0.25, 0.125]], "relaxed_in": "r²SCAN", "starting_structure": "a calculated one from the Alexandria database"}, "ground_state": {"method": "r²SCAN", "program": "dft", "energy_above_hull_meV_per_atom": 4, "magnetic_order": "none"}, "notes_on_the_results": {"notes": ["The k-mesh may be coarse for the vibrations. It wasn't refined further, since a small error in their forces would change the static permittivity by under 4%.", "Of the 2.13 that the ions add to the mean permittivity, 0.82 comes from the vibration at 434 cm⁻¹ (kinetic energy 52% Al and 47% P), 0.34 from that at 369 cm⁻¹ (79% P and 19% Ga) and 0.32 from that at 445 cm⁻¹ (55% P and 45% Al). The lowest vibration that adds 0.1 or more is at 274 cm⁻¹ (44% Ga, 33% Al and 23% P), and adds 0.11. The polar vibrations' mean frequency, weighted by what each adds and taken over inverse squares, is 395 cm⁻¹. That leaves out those under 274 cm⁻¹, which together add only 0.09.", "The lowest optical vibration's kinetic energy is 68% Ga and 23% P, and the highest one's 55% P and 45% Al."]}, "run_times": {"this_property": ["r²SCAN DFPT Γ-point phonons, permittivity and Born charges with their ground state (8 atoms, 5×5×5 k-mesh, 5×5×5 k-mesh for the density and further k-points of its own for the field's response): 27 s on 16 vCPUs (AMD EPYC)."]}}